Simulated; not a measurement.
{"property": "binding energies and charge levels of a defect pair", "host": "monoclinic HfO₂", "formula": "HfO2", "space_group": "P2_1/c", "defect": "Al on a site of Hf next to Zr on a site of Hf", "symbol": "Al_Hf–Zr_Hf", "method": "The defects' values and the gaps are calculated by DFT, and not measured. The main ones are the hybrid HSE06's, with PBE0's and r²SCAN's beside them where those were obtained. The program is the DFT code, a plane-wave PAW code, at 420 eV, with one mean-value k-point in each supercell. In every functional the cell is held at r²SCAN's lattice, and the host's sites and the distances between them are r²SCAN's. At each charge r²SCAN relaxed many starts in the small cell (sites, bonds made or broken, spins and random moves), and the best of those in the main cell. HSE06 then relaxed the best few at the charges that might be stable, with further starts where a carrier might settle on one atom. PBE0, whose gap is wider, relaxed HSE06's lowest states again. Charged cells have Kumagai and Oba's correction (Phys. Rev. B 89, 195205), by our own code, with the static permittivity. Band edges are the perfect crystal's in the same functional, a hybrid's from a coarse mesh plus r²SCAN's change to a fine one, and they aren't shifted to the measured gap. As a check of the size, r²SCAN's lowest structures were relaxed again in the large cell. There is no spin–orbit coupling, dispersion term or vibrational energy. Each run's spin is collinear and fixed. Open shells with no net spin were tried only on dangling bonds in a covalent crystal, or where some moments had turned over by themselves. Holes on separate anions were mostly tried only with parallel spins, so their net spin is undecided.", "known_error": "Against 60 measured levels of pairs, most of them in Si and none a deep one in an oxide, this method's HSE06 missed by 0.09 eV on average and by at most 0.42, so close levels or spins may be in the wrong order, and 14 of the 60 came out metastable or at or beyond a band's edge. Against 18 measured binding energies HSE06 missed by 0.21 eV on average and by at most 0.74, nearly always binding too strongly. Other functionals' values weren't checked against measurements. Levels in wide-gap oxides and nitrides are probably less sure, since they move with the share of exact exchange. The large cell moved about 95% of r²SCAN's levels and bindings by 0.09 eV or less, though it tends to move a layered host's further. Searching 61 defects again, with three times the random moves, found a lower state in HSE06 for 5 of them, by 0.2 to 0.5 eV, and at 7 of 183 stable charges.", "definitions": "The two parts are nearest neighbours of their kinds of site, and an interstitial lies beside its partner or on an atom beside it. A binding energy is the separate parts' energy less the pair's, so it's positive where they attract. At a fixed charge the parts share it in the cheapest way that their counted states allow, which may leave a hole (h⁺) or an electron (e⁻) to the crystal. At a given Fermi level each has its own stable charge, and electrons come and go at that level. A neutral defect is the lowest of its neutral state and its charged ones with their carriers given to the crystal, at the band's edge or self-trapped. Each charge has the lowest sites, shape and spin that were found for it, so a level may join states on unlike sites. Levels are thermodynamic. Stable charges, structures and unlabelled values are HSE06's. A level at or just beyond an edge is of a localised state, and may lie inside the real gap, above all where HSE06's is too narrow. Another functional's values are for the same charges, from its own valence band, and may lie outside its own gap. They're left out where no such state was obtained in it, or its lowest isn't counted. A state isn't counted if a carrier has over 30% of its weight spread on the far half of the atoms, so shallow, hydrogen-like levels are missing, and such a donor or acceptor shows as charged across the gap. Nor is one in which the host breaks down at an extreme charge, by joining its anions with more holes than the parts bring or by further atoms leaving their sites, though most that have a milder charge's shape do count, as do most pairs with v_O at +2. Such states weren't searched in full. A state's energy is its cell's less the perfect cell's, with its electrons exchanged at the valence band's top and no reservoir for its atoms. Its nearest atoms are in Å from its middle. An atom's moment is the spin in its share of the cell, which can be a neighbour's dangling bond's. A small v is a vacancy.", "notes_with_values_in_HSE06_unless_they_name_another_method": ["Some of these results are doubtful; see the notes after them."], "band_gap_eV": {"HSE06": 5.69, "PBE0": 6.45, "r2SCAN": 4.59}, "binding_energies": {"at_fixed_charge": [{"reaction": "Al_Hf(+1) + Zr_Hf(0) → Al_Hf–Zr_Hf(+1)", "doubt": "Undecided, since in HSE06 it would move by -0.3 eV with the rearranged states that aren't counted.", "binding_eV": {"HSE06": 0.02, "PBE0": 0.02}}, {"reaction": "Al_Hf(0) + Zr_Hf(0) → Al_Hf–Zr_Hf(0)", "binding_eV": {"HSE06": 0.01, "PBE0": 0.01, "r2SCAN": 0.02, "r2SCAN_in_the_large_cell": 0.02}}, {"reaction": "Al_Hf(-1) + Zr_Hf(0) → Al_Hf–Zr_Hf(-1)", "binding_eV": {"HSE06": 0.03, "PBE0": 0.03, "r2SCAN": 0.05, "r2SCAN_in_the_large_cell": 0.03}}], "by_fermi_level_in_HSE06": [{"fermi_level": "the host's own trapped hole's", "reaction": "Al_Hf(+1) + Zr_Hf(0) → Al_Hf–Zr_Hf(+1)", "binding_eV": {"HSE06": 0.02}}, {"fermi_level": "mid-gap", "reaction": "Al_Hf(-1) + Zr_Hf(0) → Al_Hf–Zr_Hf(-1)", "binding_eV": {"HSE06": 0.03}}, {"fermi_level": "the conduction band's bottom", "reaction": "Al_Hf(-1) + Zr_Hf(-1) → Al_Hf–Zr_Hf(-1) + e⁻", "binding_eV": {"HSE06": -0.07}}], "between_neutral_defects_in_HSE06": {"binding_eV": {"HSE06": 0.01}, "with_their_carriers_in_the_crystal": []}, "further_apart_in_r2SCAN": {"charge": -1, "about": "Some pairings beyond nearest neighbours, on the nearest pair's kinds of site, each relaxed once at its spin, with no search. A negative energy means that it's bound more strongly.", "pairings": [{"sites_apart_Å": 4.54, "energy_above_the_nearest_pair_eV": {"r2SCAN": 0.03}}]}}, "stable_charges_in_HSE06": [1, 0, -1], "charge_transition_levels": [{"transition": "(+1/0)", "above_valence_band_eV": {"HSE06": 0.48, "PBE0": 0.86}, "below_conduction_band_in_HSE06_eV": 5.2}, {"transition": "(0/-1)", "above_valence_band_eV": {"HSE06": 0.82, "PBE0": 1.2, "r2SCAN": 0.17, "r2SCAN_in_the_large_cell": 0.17}, "below_conduction_band_in_HSE06_eV": 4.87}], "parts_alone": {"Al_Hf": {"stable_charges_in_HSE06": [1, 0, -1], "charge_transition_levels": [{"transition": "(+1/0)", "above_valence_band_eV": {"HSE06": 0.48, "PBE0": 0.86}, "below_conduction_band_in_HSE06_eV": 5.21}, {"transition": "(0/-1)", "above_valence_band_eV": {"HSE06": 0.84, "PBE0": 1.22, "r2SCAN": 0.19, "r2SCAN_in_the_large_cell": 0.19}, "below_conduction_band_in_HSE06_eV": 4.85}]}, "Zr_Hf": {"stable_charges_in_HSE06": [0, -1], "charge_transition_levels": [{"transition": "(0/-1)", "above_valence_band_eV": {"HSE06": 5.58, "PBE0": 5.99, "r2SCAN": 4.71}, "below_conduction_band_in_HSE06_eV": 0.11}]}}, "states": [{"method": "HSE06", "charge": 1, "stable_for_fermi_levels_eV": [0.0, 0.48], "net_spin_μB": 2, "structure": "One Al lies 0.39 Å from a 7-fold site of Hf, with 6 O at 1.84 to 2.10 Å. One Zr lies on a 7-fold site of Hf, with 7 O at 2.01 to 2.58 Å. Those two atoms are 4.07 Å apart. Its largest moments, in μB, are 0.89 on O and 0.75 on O.", "energy_eV": {"HSE06": 26724.516}, "of_which_Kumagai_Oba_correction_eV": -0.201, "nearest_atoms": ["Al -0.22 1.39 1.46", "Zr 0.22 -1.39 -1.46", "O 1.41 0.55 1.45", "O 0.49 2.24 3.02", "O -1.28 0.08 2.38", "O -0.95 0.48 -0.13", "O 1.36 -2.88 -2.18", "O -1.70 2.65 1.97", "O 1.91 -0.29 -1.16", "O 0.76 2.94 0.45", "O 0.92 -2.02 0.45", "O -0.48 0.07 -2.85", "O -1.37 -2.45 -0.48", "O -0.95 -2.46 -3.11", "O -1.58 2.84 -0.68"], "next_state_found": {"method": "HSE06", "higher_by_eV": {"HSE06": 0.34}, "net_spin_μB": 2, "structure": "One Al lies 0.38 Å from a 7-fold site of Hf, with 6 O at 1.86 to 2.11 Å. One Zr lies on a 7-fold site of Hf, with 7 O at 2.05 to 2.35 Å. Those two atoms are 3.96 Å apart. Its largest moments, in μB, are 0.88 on O, 0.73 on O and 0.13 on O."}}, {"method": "HSE06", "charge": 0, "stable_for_fermi_levels_eV": [0.48, 0.82], "net_spin_μB": 1, "structure": "One Al lies 0.38 Å from a 7-fold site of Hf, with 6 O at 1.85 to 2.11 Å. One Zr lies on a 7-fold site of Hf, with 7 O at 2.04 to 2.42 Å. Those two atoms are 4.01 Å apart. Its largest moments, in μB, are 0.87 on O.", "energy_eV": {"HSE06": 26724.999}, "of_which_Kumagai_Oba_correction_eV": 0, "nearest_atoms": ["Al -0.21 1.37 1.44", "Zr 0.21 -1.37 -1.44", "O 1.43 0.53 1.45", "O -1.26 0.07 2.38", "O 0.51 2.23 3.02", "O -0.89 0.33 -0.13", "O -1.69 2.62 2.02", "O 1.93 -0.31 -1.16", "O 1.37 -2.88 -2.18", "O 0.86 2.92 0.47", "O -0.46 0.09 -2.84", "O 0.94 -2.05 0.44", "O -1.36 -2.49 -0.48", "O -0.95 -2.45 -3.10", "O -1.48 2.85 -0.68"], "next_state_found": {"method": "HSE06", "higher_by_eV": {"HSE06": 0.12}, "net_spin_μB": 1, "structure": "One Al lies on a 7-fold site of Hf, with 6 O at 1.85 to 2.08 Å. One Zr lies on a 7-fold site of Hf, with 7 O at 2.03 to 2.30 Å. Those two atoms are 3.80 Å apart. Its largest moments, in μB, are 0.74 on O."}}, {"method": "HSE06", "charge": -1, "stable_for_fermi_levels_eV": [0.82, 5.69], "net_spin_μB": 0, "structure": "One Al lies on a 7-fold site of Hf, with 6 O at 1.85 to 2.11 Å. One Zr lies on a 7-fold site of Hf, with 7 O at 2.03 to 2.32 Å. Those two atoms are 3.77 Å apart.", "energy_eV": {"HSE06": 26725.819}, "of_which_Kumagai_Oba_correction_eV": 0.366, "nearest_atoms": ["Al -1.32 -1.31 0.31", "Zr 1.32 1.31 -0.31", "O 0.23 -2.32 0.43", "O -0.70 -0.60 1.99", "O -0.40 0.16 -0.58", "O 0.24 2.86 0.42", "O -2.92 -0.18 1.00", "O -2.09 -2.51 -1.21", "O 0.65 2.01 -2.18", "O -2.48 -2.75 1.32", "O 2.09 -0.12 1.09", "O 2.97 2.47 -1.29", "O 2.52 -0.19 -1.52", "O 2.55 2.41 1.32", "O -2.76 0.00 -1.71"], "next_state_found": {"method": "HSE06", "higher_by_eV": {"HSE06": 0.02}, "net_spin_μB": 0, "structure": "One Al lies on a 7-fold site of Hf, with 6 O at 1.85 to 2.13 Å. One Zr lies on a 7-fold site of Hf, with 7 O at 2.02 to 2.33 Å. Those two atoms are 3.28 Å apart."}}], "search": {"charges_tried": [-5, -4, -3, -2, -1, 0, 1, 2], "r2SCAN_relaxations_in_the_small_cell": 391, "r2SCAN_relaxations_in_the_main_cell": 43, "HSE06_relaxations": 31}, "host_crystal": {"lattice": "relaxed in r²SCAN", "primitive_cell_Å": ["5.1140 0.0000 -0.0063", "0.0000 5.1815 0.0000", "-0.8642 0.0000 5.2243"], "atoms_Å": ["Hf 0.8923 0.2168 1.5230", "Hf 3.3574 4.9648 3.6950", "Hf 3.7896 2.8075 1.0828", "Hf 0.4602 2.3740 4.1351", "O -0.1845 3.8465 2.7241", "O 4.4343 1.3350 2.4938", "O 4.0022 1.2557 5.1060", "O 0.2476 3.9258 0.1120", "O 1.6318 0.8613 3.4243", "O 2.6180 4.3202 1.7937", "O 2.1859 3.4521 4.4058", "O 2.0639 1.7294 0.8121"], "static_permittivity_in_r2SCAN_xx_yy_zz": [19.8, 18.3, 15.0], "supercells": {"small": {"atoms": 96, "nearest_image_Å": 10.6}, "main": {"atoms": 144, "nearest_image_Å": 12.4, "matrix": [[-1, 2, -1], [1, 2, 1], [2, -1, -1]], "k_point": [0.23, -0.23, -0.208]}, "large": {"atoms": 288, "nearest_image_Å": 15.9}}}, "notes_on_the_results": {"notes_with_values_in_HSE06_unless_they_name_another_method": ["As the cell gives it, Al_Hf–Zr_Hf would also take the charge -2 within 0.3 eV of the conduction band. That isn't counted, as those electrons may be the host's own, and so may those of any level as near to that band.", "Al_Hf–Zr_Hf(+1) has a state in which atoms of the host have joined or left their sites to take the further holes, which isn't counted. It would lie under the less positive charges for a Fermi level below 0.98 eV. The state that is given lies 0.65 eV above it.", "Al_Hf–Zr_Hf(+2) has a state in which atoms of the host have joined or left their sites to take the further holes, which isn't counted. It would lie under the less positive charges for a Fermi level below 0.90 eV.", "Al_Hf(+1) has a state in which atoms of the host have joined or left their sites to take the further holes, which isn't counted. It would lie under the less positive charges for a Fermi level below 1.15 eV. The state that is given lies 0.98 eV above it.", "Al_Hf(+2) has a state in which atoms of the host have joined or left their sites to take the further holes, which isn't counted. It would lie under the less positive charges for a Fermi level below 0.94 eV.", "In HSE06 the host traps a hole by itself, 0.10 eV from the band's edge, so a further one that a defect holds no more than 0.05 eV deeper isn't counted."]}, "run_times": ["search of many r²SCAN relaxations, four at a time, in the small cell, 10 runs (96 atoms): 1,734 to 10,676 s each on 16 vCPUs (AMD EPYC, Intel Xeon).", "r²SCAN relaxation, in the main cell, 45 runs: 74 to 766 s each on 8 vCPUs (AMD EPYC, Intel Xeon).", "HSE06 band edges, in the primitive cell (12 atoms): 17 s on 32 vCPUs (AMD EPYC).", "r²SCAN band edges, in the primitive cell, 2 runs (12 atoms): 8 to 42 s each on 32 vCPUs (AMD EPYC).", "HSE06 relaxation, in the main cell, 32 runs: 7 to 40 s each on one H100.", "r²SCAN relaxation, in the large cell: 94 s on 32 vCPUs (AMD EPYC).", "r²SCAN relaxation, in the large cell, 4 runs: 7 to 14 s each on one H100.", "PBE0 relaxation, in the main cell, 6 runs: 6 to 13 s each on one H100.", "PBE0 band edges, in the primitive cell (12 atoms): 15 s on 32 vCPUs (AMD EPYC)."]}